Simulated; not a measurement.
{"formula": "Sr4Pt2Au", "space_group": "R-3m", "property": "plasma frequency and Fermi velocity", "method": {"name": "r²SCAN", "program": "The DFT code and BoltzTraP2 26.3.1", "known_error": "In our tests on 28 metals, its plasma frequencies missed the measured ones by 13% in the median and were mostly too high, most of all in the magnets Fe and FeSn, at 1.7 and 2.6 times the measured."}, "notes": ["BoltzTraP2 interpolated the bands from 290 irreducible k-points. The sums over the Fermi surface are at 300 K, without spin–orbit coupling. The plasma frequency is Drude's, unscreened. All electrons are taken to have one mean free path λ, which isn't calculated. Correlations that make electrons heavier are left out."], "values": {"plasma_frequency_eV": 2.86, "rms_fermi_velocity_1e5_m_per_s": 3.75, "resistivity_times_mean_free_path_1e-16_ohm_m2": 24.5, "lowest_plasma_frequency_eV": 2.83, "highest_plasma_frequency_eV": 2.91, "resistivity_times_mean_free_path_along_best_axis_1e-16_ohm_m2": 22.9, "resistivity_times_mean_free_path_along_worst_axis_1e-16_ohm_m2": 25.4}, "structure": {"cell": {"a": 5.229, "c": 25.765}, "sites": [["Sr", "6c", 0, 0, 0.1257], ["Sr", "6c", 0, 0, 0.376], ["Pt", "6c", 0, 0, 0.249], ["Au", "3a", 0, 0, 0]], "relaxed_in": "r²SCAN", "starting_structure": "a calculated one from the Alexandria database"}, "ground_state": {"method": "r²SCAN", "program": "dft", "energy_above_hull_meV_per_atom": 59, "magnetic_order": "none"}, "notes_on_the_results": {"notes": ["The plasma frequency is 2.83 eV in the ab plane and 2.91 along c, with a root mean square of 2.86. On their own k-mesh, these sums have 0.65 states per eV and atom at the Fermi level.", "The resistivity times λ is 25.4 × 10⁻¹⁶ Ω m² in the ab plane and 22.9 along c, with a harmonic mean of 24.5."]}, "run_times": {"this_property": ["r²SCAN single point with band energies (7 atoms, 256 k-points, bands at 48 k-points): 14 s on 4 vCPUs (AMD EPYC).", "r²SCAN single point with band energies, 4 runs (7 atoms, 256 k-points): from 6 s (bands at 132 k-points) to 12 s (bands at 290 k-points) on 16 vCPUs (AMD EPYC), summing to 38 s.", "BoltzTraP2, band interpolation and Boltzmann transport, 3 runs (7 atoms, 4 bands): from 4 s (48 irreducible k-points) to 4 s (290 irreducible k-points) on 4 vCPUs (AMD EPYC), summing to 12 s.", "Together these used 12 vCPU-minutes."]}}